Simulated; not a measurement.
{"material": "amorphous SiO₂/largely crystalline HfO₂ with an oxide layer of 50% Ta and 50% Y, at 3.6×10¹⁴ cations/cm²", "family": "thinner and thicker dipole layers between amorphous silica and largely crystalline hafnia", "design": {"dopant": "Y", "codopant": "Ta", "share": 50, "cations": 4}, "added_cations_1e14_per_cm2": {"Ta": 1.81, "Y": 1.81}, "method": "Learned potentials made this structure. NEP89 quenched the two films, and PET-MAD relaxed them, and then, with every mass set to 25 u, melted the middle of the stack at 5000 K, held it at 3200 K for 4.5 ps, cooled it to 1400 K in 9 ps and then to 100 K, and relaxed it. r²SCAN at 500 eV (PAW, Γ point, dipole correction) then relaxed it for up to 12 steps, towards 0.12 eV/Å. Atoms tagged 0 stayed where the potentials put them, and those tagged 2 moved as one body. The undoped stacks' and crystalline oxides' values were calculated beforehand in the DFT code, with the same PAW files. A threshold shift is the vacuum step of a blank, which is the same stack with a layer of HfO₂, less this stack's. The blank's layer has as many cations as this one. What HSE06 adds to the blank is taken from a blank with eight. No cell was tested for whether bonds still join the silica to the hafnia.", "check_against_measurements": "At this dose the method failed its check. With La, Al and Y, mean shifts from the blank were 0.165 V off, where predicting no shift gives 0.166, though the three came out in the measured order. From the stack with no layer, which wasn't the check's zero, they were 0.05 V off. The measured values were interpolated or scaled from other doses, and the other elements and quantities are unchecked at this one. Measured with Ta alone, in other stacks: about +0.1 V from a cap of unknown dose (Sato et al., VLSI Symposium 2008). Measured with Y alone, in other stacks: −0.14 V for 0.1 nm of its oxide, and −0.22 V for 0.7 nm (Zheng et al., IEEE Transactions on Electron Devices, 2022).", "limits": "There is no silicon channel, gate metal or fixed charge, and the layer was put at the interface by hand. The potentials have no explicit long-range electrostatics. PET-MAD's energies favour large dipoles more than r²SCAN's do, so it probably exaggerates differences between layers. The slab's free faces can set its gap. The melt's height is fixed by an assumed volume for each oxide, which the added thickness mostly repeats.", "note": "This is one small glass. Its step scatters from glass to glass by 0.6 to 1.2 V, depending on the layer, so only the mean of many is a prediction. A state's shares are as the DFT code divides it among the atoms, and another division would give other shares.", "zero_of_the_shifts": "The blank only adds HfO₂ to HfO₂, which should shift nothing, yet its vacuum step lies 0.21 ± 0.05 V from that of the stack with no layer, for an unknown cause. So the zero of these shifts is unsure by about that much, and those from the blank were mostly more negative than the measured ones. This layer's mean shift is negative from the blank and positive from the stack with no layer, so the calculation doesn't show which way it moves a threshold.", "threshold_shift_of_all_cells_V": {"mean": -0.13, "standard_error": 0.082, "cells": 127, "mean_from_the_stack_with_no_layer": 0.084}, "r2SCAN": {"vacuum_step_hafnia_less_silica_eV": -0.832, "slab_gap_eV": 4.224, "highest_filled_state_shares": {"O": 0.95, "Si": 0.0, "Hf": 0.04, "Ta": 0.0, "Y": 0.0}, "lowest_empty_state_shares": {"O": 0.38, "Si": 0.02, "Hf": 0.19, "Ta": 0.41, "Y": 0.01}, "threshold_shift_V": -0.565, "largest_force_left_eV_per_angstrom": 0.099, "dopants": {"Ta": {"effective_coordination_number": 4.81, "oxygen_bond_angstrom": 1.921, "share_of_its_oxygens_on_Si": 0.3, "share_of_its_oxygens_on_Hf": 0.6}, "Y": {"effective_coordination_number": 4.73, "oxygen_bond_angstrom": 2.225, "share_of_its_oxygens_on_Si": 0.44, "share_of_its_oxygens_on_Hf": 0.44}}, "Si_O_Si_bridges": 43, "oxygens_on_one_Si": 9, "O_O_bonds": 0}, "structure_from_the_learned_potentials": {"cell_angstrom": [10.5, 10.5, 28.0], "elements": "O Si Si Si O O O Si O O O Si Si O Si O Si Si Si O Si O O Si O O O Si Si O O O O O Si O O Si O O Si O O O O Si O O Si O O O O Si O Si O O O Si Si O O Si O O O O O O O O O O O O O O O Hf O O O Hf O O O Hf O O Hf O Hf O O O O Hf O O O Hf O O Hf O O Hf Hf Hf O O O Hf O Hf O O O O O Hf Hf Hf Hf O O O Hf Hf O O Hf O O O Hf Hf Hf O Hf O O O Ta O Y Y O Ta O O O O O O", "tags": "001111000001101110010001101001100011101001111100110101001111100011011110122121111112121212212111211222211221211221212212121221111222122211212221111111111111", "positions_angstrom": [[3.377, 3.662, 5.855], [4.443, 4.417, 6.839], [6.912, 6.278, 9.105], [3.607, 1.093, 12.247], [5.174, 1.279, 12.513], [10.319, 7.016, 11.98], [4.053, 10.207, 8.304], [3.452, 9.07, 7.301], [10.32, 10.194, 5.668], [0.429, 7.787, 6.952], [9.6, 4.135, 7.166], [5.107, 4.589, 13.84], [4.466, 10.313, 9.876], [0.727, 4.237, 5.211], [3.593, 9.252, 14.531], [3.38, 0.721, 10.69], [0.629, 8.136, 11.24], [1.226, 7.245, 8.3], [0.24, 4.218, 8.285], [3.71, 4.911, 13.051], [5.361, 7.169, 6.783], [0.87, 9.965, 8.123], [9.397, 2.346, 5.178], [3.561, 8.608, 12.1], [0.94, 1.159, 9.939], [4.699, 8.564, 6.396], [10.195, 2.025, 11.929], [9.644, 3.925, 5.579], [10.428, 0.563, 8.798], [2.179, 7.995, 11.684], [9.231, 0.292, 9.882], [4.219, 6.012, 6.716], [7.773, 5.666, 7.811], [6.551, 6.678, 5.791], [10.368, 0.644, 11.06], [5.919, 5.117, 9.775], [10.233, 3.742, 9.755], [0.819, 9.331, 6.623], [3.086, 4.188, 16.887], [2.749, 7.837, 8.138], [1.814, 3.294, 6.058], [7.744, 6.818, 10.339], [2.219, 9.233, 15.328], [3.244, 10.086, 12.963], [7.174, 2.509, 11.402], [2.934, 4.519, 11.68], [6.019, 4.172, 6.446], [0.948, 5.666, 8.396], [6.475, 1.047, 11.536], [5.925, 0.5, 10.096], [9.992, 1.498, 7.545], [0.186, 9.708, 11.743], [1.41, 1.772, 5.647], [4.421, 4.557, 9.817], [2.364, 9.515, 6.172], [7.235, 5.285, 6.301], [5.206, 5.528, 15.175], [4.079, 7.994, 13.524], [0.589, 7.916, 9.644], [10.375, 3.6, 11.362], [7.67, 3.41, 12.653], [4.112, 3.984, 8.363], [5.928, 7.349, 8.311], [10.37, 1.303, 5.964], [3.306, 5.61, 10.485], [1.333, 4.202, 11.801], [1.483, 3.366, 7.656], [7.488, 0.069, 12.295], [4.483, 8.928, 10.814], [9.014, 4.28, 12.056], [3.961, 3.414, 10.952], [8.346, 4.826, 5.185], [8.579, 1.699, 19.121], [3.352, 5.306, 21.005], [10.351, 0.055, 21.002], [5.084, 1.38, 19.172], [6.851, 7.833, 20.815], [2.821, 6.795, 17.104], [2.553, 2.039, 12.997], [3.211, 7.912, 18.614], [5.079, 7.042, 19.07], [10.249, 1.008, 17.275], [2.042, 1.425, 15.997], [10.352, 3.832, 22.39], [1.372, 9.023, 18.697], [8.6, 2.538, 22.762], [10.201, 3.909, 17.366], [1.602, 1.169, 21.284], [4.825, 9.983, 15.208], [5.101, 7.791, 22.77], [3.352, 3.831, 22.387], [8.736, 8.402, 13.792], [5.103, 1.168, 21.284], [8.687, 9.126, 18.982], [1.473, 6.545, 19.2], [3.518, 9.744, 17.699], [3.35, 2.58, 20.801], [8.598, 10.355, 13.927], [6.957, 1.361, 17.197], [1.606, 4.978, 22.821], [3.352, 0.053, 20.999], [8.602, 6.424, 21.302], [1.601, 2.538, 22.755], [8.766, 5.839, 14.59], [1.476, 5.328, 17.54], [8.602, 10.235, 22.818], [10.352, 5.308, 21.009], [6.963, 7.726, 18.676], [10.351, 9.088, 22.397], [1.413, 10.18, 17.036], [6.402, 9.51, 17.999], [5.102, 2.537, 22.756], [10.344, 2.583, 20.803], [9.038, 7.518, 15.666], [5.102, 4.977, 22.82], [10.218, 7.806, 18.646], [10.343, 7.835, 20.816], [8.599, 7.792, 22.777], [1.754, 1.306, 18.956], [6.85, 2.581, 20.802], [10.107, 9.04, 16.791], [8.601, 1.171, 21.287], [6.634, 2.662, 18.669], [5.104, 6.42, 21.298], [6.853, 3.83, 22.39], [6.884, 3.94, 16.963], [7.539, 7.287, 16.803], [1.666, 3.854, 18.975], [8.467, 0.012, 17.562], [3.352, 9.086, 22.394], [6.854, 5.306, 21.007], [1.603, 10.233, 22.815], [0.05, 2.484, 18.673], [5.101, 10.233, 22.816], [1.599, 7.792, 22.769], [8.604, 4.979, 22.822], [5.166, 0.222, 17.04], [3.343, 2.737, 18.64], [6.852, 9.086, 22.396], [5.012, 3.975, 18.622], [1.602, 6.421, 21.298], [6.853, 0.053, 21.002], [3.35, 7.831, 20.813], [8.608, 6.559, 19.231], [4.978, 4.048, 16.448], [4.466, 2.147, 16.898], [8.359, 6.603, 12.428], [8.822, 3.987, 15.649], [10.394, 6.534, 16.938], [1.223, 1.895, 14.434], [7.907, 10.059, 15.672], [6.52, 4.62, 12.924], [5.01, 3.187, 14.659], [10.448, 0.558, 14.242], [0.339, 3.435, 14.687], [8.059, 2.616, 13.98]]}, "structure_after_r2SCAN": {"cell_angstrom": [10.5, 10.5, 28.0], "elements": "O Si Si Si O O O Si O O O Si Si O Si O Si Si Si O Si O O Si O O O Si Si O O O O O Si O O Si O O Si O O O O Si O O Si O O O O Si O Si O O O Si Si O O Si O O O O O O O O O O O O O O O Hf O O O Hf O O O Hf O O Hf O Hf O O O O Hf O O O Hf O O Hf O O Hf Hf Hf O O O Hf O Hf O O O O O Hf Hf Hf Hf O O O Hf Hf O O Hf O O O Hf Hf Hf O Hf O O O Ta O Y Y O Ta O O O O O O", "tags": "001111000001101110010001101001100011101001111100110101001111100011011110122121111112121212212111211222211221211221212212121221111222122211212221111111111111", "positions_angstrom": [[3.377, 3.662, 5.855], [4.443, 4.417, 6.839], [6.922, 6.283, 9.1], [3.673, 1.095, 12.241], [5.239, 1.289, 12.482], [10.405, 7.022, 11.974], [4.053, 10.207, 8.304], [3.452, 9.07, 7.301], [10.32, 10.194, 5.668], [0.429, 7.787, 6.952], [9.6, 4.135, 7.166], [5.156, 4.575, 13.814], [4.515, 10.327, 9.861], [0.727, 4.237, 5.211], [3.666, 9.208, 14.5], [3.423, 0.715, 10.689], [0.682, 8.154, 11.218], [1.226, 7.245, 8.3], [0.24, 4.218, 8.285], [3.762, 4.933, 13.03], [5.361, 7.169, 6.783], [0.87, 9.965, 8.123], [9.397, 2.346, 5.178], [3.624, 8.62, 12.059], [0.972, 1.167, 9.911], [4.699, 8.564, 6.396], [10.267, 2.031, 11.93], [9.644, 3.925, 5.579], [10.428, 0.563, 8.798], [2.249, 8.043, 11.584], [9.262, 0.301, 9.909], [4.219, 6.012, 6.716], [7.773, 5.666, 7.811], [6.551, 6.678, 5.791], [10.431, 0.656, 11.056], [5.939, 5.118, 9.76], [10.248, 3.735, 9.754], [0.819, 9.331, 6.623], [3.167, 4.094, 16.848], [2.749, 7.837, 8.138], [1.814, 3.294, 6.058], [7.764, 6.834, 10.32], [2.292, 9.209, 15.29], [3.33, 10.079, 12.95], [7.242, 2.518, 11.373], [2.979, 4.52, 11.671], [6.019, 4.172, 6.446], [0.948, 5.666, 8.396], [6.534, 1.059, 11.502], [5.968, 0.534, 10.057], [9.992, 1.498, 7.545], [0.255, 9.721, 11.733], [1.41, 1.772, 5.647], [4.446, 4.556, 9.81], [2.364, 9.515, 6.172], [7.235, 5.285, 6.301], [5.286, 5.474, 15.17], [4.118, 7.961, 13.467], [0.574, 7.925, 9.627], [10.423, 3.602, 11.358], [7.719, 3.422, 12.632], [4.112, 3.984, 8.363], [5.928, 7.349, 8.311], [10.37, 1.303, 5.964], [3.328, 5.606, 10.466], [1.381, 4.198, 11.79], [1.483, 3.366, 7.656], [7.542, 0.073, 12.257], [4.578, 8.942, 10.797], [9.065, 4.282, 12.042], [4.006, 3.413, 10.948], [8.346, 4.826, 5.185], [8.662, 1.574, 19.076], [3.438, 5.182, 20.947], [10.437, -0.068, 20.944], [5.17, 1.272, 19.101], [6.936, 7.71, 20.757], [2.889, 6.708, 17.035], [2.616, 2.028, 12.996], [3.3, 7.798, 18.556], [5.169, 6.93, 19.004], [10.341, 0.909, 17.256], [2.109, 1.387, 15.998], [10.438, 3.708, 22.333], [1.465, 8.91, 18.665], [8.686, 2.415, 22.704], [10.237, 3.825, 17.363], [1.687, 1.045, 21.227], [4.923, 9.897, 15.174], [5.186, 7.667, 22.713], [3.438, 3.707, 22.33], [8.812, 8.39, 13.727], [5.189, 1.044, 21.227], [8.773, 9.01, 18.954], [1.556, 6.427, 19.135], [3.619, 9.636, 17.658], [3.436, 2.456, 20.744], [8.655, 10.336, 13.892], [7.052, 1.27, 17.157], [1.691, 4.855, 22.764], [3.437, -0.071, 20.941], [8.687, 6.3, 21.244], [1.686, 2.414, 22.698], [8.841, 5.819, 14.519], [1.55, 5.23, 17.477], [8.688, 10.111, 22.761], [10.438, 5.184, 20.952], [7.052, 7.616, 18.62], [10.436, 8.964, 22.34], [1.513, 10.107, 17.047], [6.507, 9.41, 17.956], [5.187, 2.414, 22.699], [10.43, 2.46, 20.746], [9.145, 7.49, 15.601], [5.188, 4.854, 22.763], [10.305, 7.696, 18.598], [10.428, 7.711, 20.758], [8.685, 7.668, 22.719], [1.851, 1.192, 18.892], [6.936, 2.458, 20.744], [10.2, 8.956, 16.77], [8.687, 1.048, 21.23], [6.722, 2.561, 18.621], [5.19, 6.296, 21.241], [6.939, 3.707, 22.332], [6.962, 3.855, 16.921], [7.665, 7.226, 16.748], [1.748, 3.746, 18.916], [8.556, -0.085, 17.549], [3.437, 8.963, 22.336], [6.939, 5.183, 20.949], [1.688, 10.11, 22.758], [0.13, 2.387, 18.631], [5.186, 10.11, 22.759], [1.685, 7.668, 22.711], [8.689, 4.856, 22.765], [5.268, 0.129, 17.016], [3.42, 2.636, 18.584], [6.938, 8.962, 22.339], [5.088, 3.868, 18.568], [1.688, 6.297, 21.241], [6.938, -0.07, 20.944], [3.435, 7.708, 20.756], [8.701, 6.442, 19.167], [5.054, 3.953, 16.41], [4.573, 2.055, 16.824], [8.433, 6.601, 12.392], [8.892, 4.003, 15.638], [10.477, 6.438, 16.851], [1.29, 1.873, 14.443], [8.007, 9.998, 15.635], [6.562, 4.619, 12.887], [5.045, 3.151, 14.582], [10.497, 0.555, 14.231], [0.43, 3.423, 14.717], [8.116, 2.636, 13.962]]}, "run_times": ["melt and quench of 2 cells with the learned potential PET-MAD, 64 runs (156 atoms): 2,221 to 5,518 s each on 4 vCPUs (AMD EPYC, Intel Xeon).", "r²SCAN relaxation, 127 runs (156 atoms): 96 to 543 s each on 16 vCPUs (AMD EPYC, Intel Xeon).", "HSE06 single point, 4 runs (156 atoms): 345 to 803 s each on 16 vCPUs (AMD EPYC, Intel Xeon)."]}